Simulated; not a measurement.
{"series": "Ions by the loss of X from TiCl2X2, in the gas", "what_changes": "the ligand X", "about": "These values are gathered from the members' own records, and the series may have further members that aren't given here. A pair of members is compared in the methods that have both. The methods disagree on it if two put it in opposite orders, each by more than any stated margin, and it's otherwise too close to tell if one is within that margin. Signs are counted likewise. A percentage is null where the mean size is within the margin. Agreement between methods doesn't show that they're right.", "quantities": [{"quantity": "the threshold at 0 K of dissociative attachment, with the electron on what is lost, in eV", "methods_and_checks": ["A threshold is the least energy that an electron has to bring for the parts at rest, with no barrier or resonance calculated, and a negative one means that the step gives out energy. Single points in PySCF, in a triple-zeta basis with diffuse functions (quadruple zeta for CCSD(T)), on ωB97X-D3(BJ) structures, with a shared spin–orbit shift and, unless the value is vertical, zero-point energy. A member may never have been made. Each ion has the lowest form that any start reached. Other isomers weren't searched for, and may lie lower. Thresholds of attachment aren't checked against measurements."], "members": [{"member": "e⁻ + TiCp2Cl2 → TiCpCl2 + Cp⁻ (X = Cp)", "ωB97M-V": 0.37, "PBE0-D3(BJ)": 0.51, "r²SCAN-D4": 0.65, "B2GP-PLYP-D3(BJ)": 1.02}, {"member": "e⁻ + TiH2Cl2 → TiHCl2 + H⁻ (X = H)", "ωB97M-V": 1.36, "PBE0-D3(BJ)": 1.51, "r²SCAN-D4": 1.68, "B2GP-PLYP-D3(BJ)": 1.7, "CCSD(T)": 1.6}, {"member": "e⁻ + TiF2Cl2 → TiFCl2 + F⁻ (X = F)", "ωB97M-V": 1.99, "PBE0-D3(BJ)": 2.16, "r²SCAN-D4": 2.54, "B2GP-PLYP-D3(BJ)": 2.2, "CCSD(T)": 2.26}, {"member": "e⁻ + TiCl2Br2 → TiCl2Br + Br⁻ (X = Br)", "note": "ωB97M-V is 0.44 eV from CCSD(T) for this value, so the main value is unsure. CCSD(T) is unsure, since its triples move it by 0.71 eV for this value.", "ωB97M-V": -0.39, "PBE0-D3(BJ)": -0.12, "r²SCAN-D4": 0.19, "B2GP-PLYP-D3(BJ)": 0.22, "CCSD(T)": 0.05}, {"member": "e⁻ + TiCl2(NH2)2 → TiCl2(NH2) + NH2⁻ (X = NH2, amido)", "ωB97M-V": 2.6, "PBE0-D3(BJ)": 2.79, "r²SCAN-D4": 2.98, "B2GP-PLYP-D3(BJ)": 2.89, "CCSD(T)": 2.88}, {"member": "e⁻ + TiCl2(NMe2)2 → TiCl2(NMe2) + NMe2⁻ (X = NMe2, dimethylamido)", "ωB97M-V": 2.5, "PBE0-D3(BJ)": 2.64, "r²SCAN-D4": 2.79, "B2GP-PLYP-D3(BJ)": 2.96}, {"member": "e⁻ + TiCl2(OH)2 → TiCl2(OH) + OH⁻ (X = OH, hydroxo)", "ωB97M-V": 2.5, "PBE0-D3(BJ)": 2.69, "r²SCAN-D4": 2.98, "B2GP-PLYP-D3(BJ)": 2.73, "CCSD(T)": 2.73}, {"member": "e⁻ + TiCl2(OMe)2 → TiCl2(OMe) + OCH3⁻ (X = OMe, methoxo)", "note": "ωB97M-V is 0.38 eV from CCSD(T) for this value, so the main value is unsure.", "ωB97M-V": 2.32, "PBE0-D3(BJ)": 2.45, "r²SCAN-D4": 2.72, "B2GP-PLYP-D3(BJ)": 2.69, "CCSD(T)": 2.7}], "agreement": {"margin": 0.05, "all methods": {"on_each_member's_sign": {"agree": 7, "disagree": 1}, "on_each_pair's_order": {"agree": 24, "disagree": 2, "too_close_to_tell": 2}}, "PBE0-D3(BJ) against ωB97M-V": {"on_each_member's_sign": {"agree": 8, "disagree": 0}, "on_each_pair's_order": {"agree": 27, "disagree": 0, "too_close_to_tell": 1}, "mean_difference": 0.173, "mean_absolute_difference_as_percent_of_the_mean_size": 9.8, "mean_absolute_difference_in_changes_between_members_as_percent_of_their_mean_size": 4.0}, "r²SCAN-D4 against ωB97M-V": {"on_each_member's_sign": {"agree": 7, "disagree": 1}, "on_each_pair's_order": {"agree": 26, "disagree": 0, "too_close_to_tell": 2}, "mean_difference": 0.41, "mean_absolute_difference_as_percent_of_the_mean_size": 23.4, "mean_absolute_difference_in_changes_between_members_as_percent_of_their_mean_size": 11.0}, "B2GP-PLYP-D3(BJ) against ωB97M-V": {"on_each_member's_sign": {"agree": 7, "disagree": 1}, "on_each_pair's_order": {"agree": 25, "disagree": 1, "too_close_to_tell": 2}, "mean_difference": 0.395, "mean_absolute_difference_as_percent_of_the_mean_size": 22.5, "mean_absolute_difference_in_changes_between_members_as_percent_of_their_mean_size": 15.6}, "CCSD(T) against ωB97M-V": {"on_each_member's_sign": {"agree": 5, "disagree": 0, "too_close_to_tell": 1}, "on_each_pair's_order": {"agree": 14, "disagree": 0, "too_close_to_tell": 1}, "mean_difference": 0.307, "mean_absolute_difference_as_percent_of_the_mean_size": 16.5, "mean_absolute_difference_in_changes_between_members_as_percent_of_their_mean_size": 7.9}}}, {"quantity": "the threshold at 0 K of dissociative ionisation, in eV", "methods_and_checks": ["A threshold is the least energy that an electron has to bring for the parts at rest, with no barrier or resonance calculated, and a negative one means that the step gives out energy. Single points in PySCF, in a triple-zeta basis with diffuse functions (quadruple zeta for CCSD(T)), on ωB97X-D3(BJ) structures, with a shared spin–orbit shift and, unless the value is vertical, zero-point energy. A member may never have been made. Each ion has the lowest form that any start reached. Other isomers weren't searched for, and may lie lower. The check that follows covers only the members that are marked as within it. On 16 measured thresholds of dissociative ionisation (of halomethanes, three hydrides and three carbonyls), ωB97M-V is off by a mean of 0.25 eV (2.1%), which passes the limit of 3% that was set beforehand, as do its trends."], "members": [{"member": "e⁻ + TiCp2Cl2 → TiCpCl2⁺ + Cp + 2 e⁻ (X = Cp)", "ωB97M-V": 10.05, "PBE0-D3(BJ)": 9.97, "r²SCAN-D4": 9.88, "B2GP-PLYP-D3(BJ)": 10.35}, {"member": "e⁻ + TiH2Cl2 → TiHCl2⁺ + H + 2 e⁻ (X = H)", "note": "The triplet of TiHCl2⁺ lies too close to its singlet to be sure of its spin.", "ωB97M-V": 10.95, "PBE0-D3(BJ)": 10.77, "r²SCAN-D4": 10.78, "B2GP-PLYP-D3(BJ)": 10.78, "CCSD(T)": 10.89}, {"member": "e⁻ + TiF2Cl2 → TiFCl2⁺ + F + 2 e⁻ (X = F)", "ωB97M-V": 14.62, "PBE0-D3(BJ)": 14.5, "r²SCAN-D4": 14.63, "B2GP-PLYP-D3(BJ)": 14.54, "CCSD(T)": 14.66}, {"member": "e⁻ + TiCl2Br2 → TiCl2Br⁺ + Br + 2 e⁻ (X = Br)", "ωB97M-V": 11.94, "PBE0-D3(BJ)": 12.02, "r²SCAN-D4": 12.08, "B2GP-PLYP-D3(BJ)": 12.06, "CCSD(T)": 12.04}, {"member": "e⁻ + TiCl2(NH2)2 → TiCl2(NH2)⁺ + NH2 + 2 e⁻ (X = NH2, amido)", "ωB97M-V": 11.53, "PBE0-D3(BJ)": 11.42, "r²SCAN-D4": 11.35, "B2GP-PLYP-D3(BJ)": 11.45, "CCSD(T)": 11.6}, {"member": "e⁻ + TiCl2(NMe2)2 → TiCl2(NMe2)⁺ + NMe2 + 2 e⁻ (X = NMe2, dimethylamido)", "ωB97M-V": 10.75, "PBE0-D3(BJ)": 10.65, "r²SCAN-D4": 10.56, "B2GP-PLYP-D3(BJ)": 10.77}, {"member": "e⁻ + TiCl2(OH)2 → TiCl2(OH)⁺ + OH + 2 e⁻ (X = OH, hydroxo)", "ωB97M-V": 12.88, "PBE0-D3(BJ)": 12.76, "r²SCAN-D4": 12.8, "B2GP-PLYP-D3(BJ)": 12.83, "CCSD(T)": 12.96}], "agreement": {"margin": 0.05, "all methods": {"on_each_member's_sign": {"agree": 7, "disagree": 0}, "on_each_pair's_order": {"agree": 20, "disagree": 0, "too_close_to_tell": 1}}, "PBE0-D3(BJ) against ωB97M-V": {"on_each_member's_sign": {"agree": 7, "disagree": 0}, "on_each_pair's_order": {"agree": 21, "disagree": 0}, "mean_difference": -0.09, "mean_absolute_difference_as_percent_of_the_mean_size": 1.0, "mean_absolute_difference_in_changes_between_members_as_percent_of_their_mean_size": 4.6}, "r²SCAN-D4 against ωB97M-V": {"on_each_member's_sign": {"agree": 7, "disagree": 0}, "on_each_pair's_order": {"agree": 21, "disagree": 0}, "mean_difference": -0.0914, "mean_absolute_difference_as_percent_of_the_mean_size": 1.1, "mean_absolute_difference_in_changes_between_members_as_percent_of_their_mean_size": 7.7}, "B2GP-PLYP-D3(BJ) against ωB97M-V": {"on_each_member's_sign": {"agree": 7, "disagree": 0}, "on_each_pair's_order": {"agree": 20, "disagree": 0, "too_close_to_tell": 1}, "mean_difference": 0.00857, "mean_absolute_difference_as_percent_of_the_mean_size": 1.0, "mean_absolute_difference_in_changes_between_members_as_percent_of_their_mean_size": 10.1}, "CCSD(T) against ωB97M-V": {"on_each_member's_sign": {"agree": 5, "disagree": 0}, "on_each_pair's_order": {"agree": 10, "disagree": 0}, "mean_difference": 0.046, "mean_absolute_difference_as_percent_of_the_mean_size": 0.6, "mean_absolute_difference_in_changes_between_members_as_percent_of_their_mean_size": 4.1}}}, {"quantity": "the threshold at 0 K of dissociative attachment, with the electron on what remains, in eV", "methods_and_checks": ["A threshold is the least energy that an electron has to bring for the parts at rest, with no barrier or resonance calculated, and a negative one means that the step gives out energy. Single points in PySCF, in a triple-zeta basis with diffuse functions (quadruple zeta for CCSD(T)), on ωB97X-D3(BJ) structures, with a shared spin–orbit shift and, unless the value is vertical, zero-point energy. A member may never have been made. Each ion has the lowest form that any start reached. Other isomers weren't searched for, and may lie lower. Thresholds of attachment aren't checked against measurements."], "members": [{"member": "e⁻ + TiCp2Cl2 → TiCpCl2⁻ + Cp (X = Cp)", "ωB97M-V": 0.59, "PBE0-D3(BJ)": 0.8, "r²SCAN-D4": 0.98, "B2GP-PLYP-D3(BJ)": 1.53}, {"member": "e⁻ + TiH2Cl2 → TiHCl2⁻ + H (X = H)", "note": "ωB97M-V is 0.38 eV from CCSD(T) for this value, so the main value is unsure.", "ωB97M-V": 0.23, "PBE0-D3(BJ)": 0.28, "r²SCAN-D4": 0.66, "B2GP-PLYP-D3(BJ)": 0.46, "CCSD(T)": 0.61}, {"member": "e⁻ + TiF2Cl2 → TiFCl2⁻ + F (X = F)", "note": "ωB97M-V is 0.43 eV from CCSD(T) for this value, so the main value is unsure. CCSD(T) is unsure, since its triples move it by 0.82 eV for this value.", "ωB97M-V": 3.49, "PBE0-D3(BJ)": 3.63, "r²SCAN-D4": 4.26, "B2GP-PLYP-D3(BJ)": 3.83, "CCSD(T)": 3.92}, {"member": "e⁻ + TiCl2Br2 → TiCl2Br⁻ + Br (X = Br)", "note": "ωB97M-V is 0.70 eV from CCSD(T) for this value, so the main value is unsure. CCSD(T) is unsure, since its triples move it by 1.09 eV for this value.", "ωB97M-V": 0.56, "PBE0-D3(BJ)": 1.03, "r²SCAN-D4": 1.6, "B2GP-PLYP-D3(BJ)": 1.38, "CCSD(T)": 1.26}, {"member": "e⁻ + TiCl2(NH2)2 → TiCl2(NH2)⁻ + NH2 (X = NH2, amido)", "note": "ωB97M-V is 0.48 eV from CCSD(T) for this value, so the main value is unsure. CCSD(T) is unsure, since its triples move it by 0.79 eV for this value.", "ωB97M-V": 1.95, "PBE0-D3(BJ)": 2.1, "r²SCAN-D4": 2.44, "B2GP-PLYP-D3(BJ)": 2.36, "CCSD(T)": 2.44}, {"member": "e⁻ + TiCl2(NMe2)2 → TiCl2(NMe2)⁻ + NMe2 (X = NMe2, dimethylamido)", "ωB97M-V": 1.72, "PBE0-D3(BJ)": 1.88, "r²SCAN-D4": 2.21, "B2GP-PLYP-D3(BJ)": 2.37}, {"member": "e⁻ + TiCl2(OH)2 → TiCl2(OH)⁻ + OH (X = OH, hydroxo)", "note": "ωB97M-V is 0.47 eV from CCSD(T) for this value, so the main value is unsure. CCSD(T) is unsure, since its triples move it by 0.79 eV for this value. Its own record has more doubts.", "ωB97M-V": 2.75, "PBE0-D3(BJ)": 2.91, "r²SCAN-D4": 3.39, "B2GP-PLYP-D3(BJ)": 3.15, "CCSD(T)": 3.23}], "agreement": {"margin": 0.05, "all methods": {"on_each_member's_sign": {"agree": 7, "disagree": 0}, "on_each_pair's_order": {"agree": 19, "disagree": 1, "too_close_to_tell": 1}}, "PBE0-D3(BJ) against ωB97M-V": {"on_each_member's_sign": {"agree": 7, "disagree": 0}, "on_each_pair's_order": {"agree": 20, "disagree": 0, "too_close_to_tell": 1}, "mean_difference": 0.191, "mean_absolute_difference_as_percent_of_the_mean_size": 11.9, "mean_absolute_difference_in_changes_between_members_as_percent_of_their_mean_size": 9.1}, "r²SCAN-D4 against ωB97M-V": {"on_each_member's_sign": {"agree": 7, "disagree": 0}, "on_each_pair's_order": {"agree": 20, "disagree": 0, "too_close_to_tell": 1}, "mean_difference": 0.607, "mean_absolute_difference_as_percent_of_the_mean_size": 37.6, "mean_absolute_difference_in_changes_between_members_as_percent_of_their_mean_size": 17.9}, "B2GP-PLYP-D3(BJ) against ωB97M-V": {"on_each_member's_sign": {"agree": 7, "disagree": 0}, "on_each_pair's_order": {"agree": 19, "disagree": 0, "too_close_to_tell": 2}, "mean_difference": 0.541, "mean_absolute_difference_as_percent_of_the_mean_size": 33.6, "mean_absolute_difference_in_changes_between_members_as_percent_of_their_mean_size": 21.5}, "CCSD(T) against ωB97M-V": {"on_each_member's_sign": {"agree": 5, "disagree": 0}, "on_each_pair's_order": {"agree": 10, "disagree": 0}, "mean_difference": 0.496, "mean_absolute_difference_as_percent_of_the_mean_size": 27.6, "mean_absolute_difference_in_changes_between_members_as_percent_of_their_mean_size": 8.0}}}]}